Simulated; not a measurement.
{"formula": "Mg2HgF6", "space_group": "P-31m", "property": "band gap", "method": {"name": "HSE06, without phonons or spin–orbit coupling, but for the values that name the coupling", "program": "dft", "known_error": "In our tests on ten ionic halides to which it gave 4 to 6 eV, HSE06 was 1.1 to 2.6 eV narrower than the measured band gap."}, "notes": ["HSE06's band edges were sought on its k-mesh, at points where the ground state's bands lie at or near their edges, and where its own levels pointed to a narrower gap. So a place that symmetry doesn't fix is usually taken from those bands, and is only rough.", "The change that spin–orbit coupling makes to the gap is from HSE06 made self-consistent with it.", "Coordinates of k are in the reciprocal axes of the conventional cell."], "structure": {"cell": {"a": 5.236, "c": 4.81}, "sites": [["Mg", "2c", "1/3", "2/3", 0], ["Hg", "1b", 0, 0, 0.5], ["F", "6k", 0.3614, 0, 0.2197]], "relaxed_in": "r²SCAN", "starting_structure": "a calculated one from the Alexandria database"}, "values": {"band_gap_eV": 5.01, "gap_type": "indirect", "valence_top_at": "M", "conduction_bottom_at": "Γ", "least_direct_gap_eV": 5.76, "least_direct_gap_at": "near k = (0.03, 0.02, 0.04)", "band_gap_with_spin_orbit_eV": 4.91, "least_direct_gap_with_spin_orbit_eV": 5.58}, "ground_state": {"method": "r²SCAN", "program": "dft", "energy_above_hull_meV_per_atom": 35, "band_gap_eV": 3.6, "band_gap_with_spin_orbit_eV": 3.49, "magnetic_order": "none"}, "run_times": {"this_property": ["HSE06 single point with band energies, 2 runs (9 atoms, 4×4×4 k-mesh): 10 s (bands at 1 k-point) and 13 s (bands at 3 k-points) on 16 vCPUs.", "HSE06+SOC single point with band energies (9 atoms, 4×4×4 k-mesh, bands at 1 k-point): 48 s on 16 vCPUs (AMD EPYC).", "Together these used 19 vCPU-minutes."]}}